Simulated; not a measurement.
{"formula": "Cs3Ag2HgF9", "space_group": "P-3m1", "property": "relaxed structure and formation energy", "method": {"name": "r²SCAN", "program": "dft", "known_error": "On oxides and halides in our tests, it missed measured formation enthalpies by 0.07 eV per atom and volumes by 1% on average. Its competing phases and elements may have used any of our builds. Put on one zero, their energies agreed within 0.13 meV per atom in nine of ten, but about one magnetic run in fifty ended in another state."}, "notes": ["A learned potential took the relaxation's first steps, and DFT finished it. No distortion of lower symmetry was looked for, except any that an order of spins or orbitals brings, so the crystal may be unstable against one.", "The values with spin–orbit coupling rest on a further run, with no atom moved and the spins started along c. All the others leave it out.", "The hull is built from a list of measured and predicted phases of these elements, in the same method. Most of those were relaxed by a learned potential and then loosely by DFT, which in a few left the potential's cell as it was.", "In our tests the cohesive energies of 22 transition metals missed by 0.4 eV per atom on average, and a compound carries its elements' errors in proportion.", "A label such as Cs1 counts that element's sites, in the structure's order.", "The formation energy is relative to bcc Cs, fcc Ag, solid Hg and F₂ molecules.", "Our list of phases has no other structure of this formula, so none was compared.", "Without a U, r²SCAN can turn an insulating oxide or halide with moments into a metal.", "r²SCAN can give a metal moments that are too large, or that the real one lacks, and can choose the wrong order."], "caution": "Some of these results are doubtful; see the notes after them.", "values": {"formation_energy_eV_per_atom": -2.111, "energy_above_hull_meV_per_atom": 14, "cohesive_energy_eV_per_atom": 3.19, "band_gap_eV": 0.0, "states_at_fermi_level_per_eV_per_atom": 0.08, "unenhanced_sommerfeld_coefficient_mJ_per_K2_per_mol_of_atoms": 0.19, "density_g_per_cm3": 6.08, "volume_Å3_per_atom": 17.95, "magnetic_order": "antiferromagnetic", "kind_of_order_is_decided_in_this_method": true, "net_moment_μB_per_formula_unit": 0.0, "formation_energy_with_spin_orbit_eV_per_atom": -2.11, "band_gap_with_spin_orbit_eV": 0.0, "states_at_fermi_level_with_spin_orbit_per_eV_per_atom": 0.09, "dimensions_of_bonding": 3, "is_polar": false, "nearest_neighbours_Å": {"Ag–F": 2.21, "Hg–F": 2.28, "Cs–F": 3.15}, "neighbours": {"Cs1": "12 F (6 at 3.15 and 6 at 3.16 Å) [CsF₁₂ cuboctahedron]", "Cs2": "12 F (6 at 3.16, 3 at 3.17 and 3 at 3.18 Å) [CsF₁₂ cuboctahedron]", "Ag": "6 F (3 at 2.21 and 3 at 2.23 Å) [AgF₆ octahedron]", "Hg": "6 F at 2.28 Å [HgF₆ octahedron]", "F1": "2 Ag at 2.21 Å (180° apart) and 4 Cs (2 at 3.16 and 2 at 3.17 Å)", "F2": "1 Ag at 2.23 Å, 1 Hg at 2.28 Å (Ag–F–Hg 180°) and 4 Cs (1 at 3.15, 2 at 3.16 and 1 at 3.18 Å)"}, "shortest_distances_of_other_pairs_Å": {"Cs–Ag": 3.83, "Cs–Hg": 3.87}, "lowest_mixture_of_other_formulas": [{"formula": "CsAgF3", "space_group": "I4/mcm", "share_of_atoms": 0.667, "formation_energy_eV_per_atom": -2.085, "structure_is_from": "the Materials Project"}, {"formula": "CsHgF3", "space_group": "Pm-3m", "share_of_atoms": 0.333, "formation_energy_eV_per_atom": -2.203, "structure_is_from": "the Materials Project"}], "energy_above_that_mixture_meV_per_atom": 14}, "structure": {"cell": {"a": 6.329, "c": 7.761}, "sites": [["Cs", "1a", 0, 0, 0], ["Cs", "2d", "1/3", "2/3", 0.334], ["Ag", "2d", "1/3", "2/3", 0.8407], ["Hg", "1b", 0, 0, 0.5], ["F", "3e", 0.5, 0, 0], ["F", "6i", 0.1689, 0.8311, 0.6719]], "relaxed_in": "r²SCAN", "before_relaxation": {"source": "a calculated one from the Alexandria database", "space_group": "P-3m1", "cell": {"a": 6.44, "c": 7.898}, "sites": [["Cs", "1a", 0, 0, 0], ["Cs", "2d", "1/3", "2/3", 0.3329], ["Ag", "2d", "1/3", "2/3", 0.8399], ["Hg", "1b", 0, 0, 0.5], ["F", "3e", 0.5, 0, 0], ["F", "6i", 0.1685, 0.8315, 0.6712]]}}, "notes_on_the_results": {"notes": ["The states at the Fermi level are averaged over about 0.1 eV. Its bands overlap so little that this average may be what gives it most of them, so they and the Sommerfeld coefficient are only rough.", "Through its 6 F, Ag shares corners with 3 Ag (Ag–F–Ag 180°) and 3 Hg. Through its 6 F, Hg shares corners with 6 Ag. That count leaves out Cs.", "In its magnetic order, a distortion strains the crystal by up to 0.8% and shifts atoms by up to 0.04 Å, which is averaged out in the structure that is given. Before that averaging, Ag has 6 F (2 at 2.18, 2 at 2.22 and 2 at 2.25 Å).", "It has no gap, as the valence and conduction bands overlap, by at least 0.07 eV.", "With spin–orbit coupling it has no gap, as the valence and conduction bands overlap by at least 0.08 eV. Without it there is none, as they overlap by at least 0.07 eV. The two overlaps come from different k-points, so a change in them needn't all be the coupling's."]}, "run_times": {"relaxation_and_ground_state": ["The learned potential PET-MAD, first guess at the structure, which DFT may not use (15 atoms): 14 s on 4 vCPUs (AMD EPYC).", "r²SCAN single point, 6 runs (15 atoms): from 8 s (36 k-points, spin-polarised) to 37 s (100 k-points, spin-polarised, light settings) on 4 vCPUs (Intel Xeon), summing to 1.9 min.", "r²SCAN single point, 9 runs: from 7 s (15 atoms, 448 k-points) to 52 s (30 atoms, 224 k-points, spin-polarised) on 16 vCPUs (Intel Xeon), summing to 2.9 min.", "r²SCAN relaxation, 5 runs (spin-polarised, 5 steps): from 23 s to 51 s (both of those: 15 atoms, 144 k-points) on 16 vCPUs (Intel Xeon), summing to 2.8 min.", "r²SCAN single point with band energies, 3 runs (30 atoms, 224 k-points, spin-polarised): from 96 s (bands at 42 k-points) to 2.9 min (bands at 160 k-points) on 16 vCPUs (Intel Xeon), summing to 6.2 min.", "r²SCAN single point with density of states (30 atoms, 48 k-points, 384-point k-mesh for the density of states, spin-polarised): 77 s on 16 vCPUs (Intel Xeon).", "r²SCAN+SOC single point with density of states (30 atoms, 48 k-points, 384-point k-mesh for the density of states): 36 min on 16 vCPUs (Intel Xeon).", "r²SCAN+SOC single point with band energies (30 atoms, 48 k-points, bands at 15 k-points): 2.2 min on 16 vCPUs (Intel Xeon).", "Together these used 14 vCPU-hours."]}}